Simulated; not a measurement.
{"formula": "YRu2Ge2B", "space_group": "P4/mmm", "property": "plasma frequency and Fermi velocity", "method": {"name": "r²SCAN", "program": "The DFT code and BoltzTraP2 26.3.1", "known_error": "In our tests on 28 metals, its plasma frequencies missed the measured ones by 13% in the median and were mostly too high, most of all in the magnets Fe and FeSn, at 1.7 and 2.6 times the measured."}, "notes": ["BoltzTraP2 interpolated the bands from 9384 irreducible k-points. The sums over the Fermi surface are at 300 K, without spin–orbit coupling. The plasma frequency is Drude's, unscreened. All electrons are taken to have one mean free path λ, which isn't calculated. Correlations that make electrons heavier are left out."], "structure": {"cell": {"a": 4.135, "c": 5.447}, "sites": [["Y", "1a", 0, 0, 0], ["Ru", "2e", 0, 0.5, 0.5], ["Ge", "2h", 0.5, 0.5, 0.2213], ["B", "1b", 0, 0, 0.5]], "relaxed_in": "r²SCAN", "starting_structure": "a calculated one from the Alexandria database"}, "values": {"plasma_frequency_eV": 4.33, "rms_fermi_velocity_1e5_m_per_s": 5.23, "resistivity_times_mean_free_path_1e-16_ohm_m2": 14.7, "lowest_plasma_frequency_eV": 3.7, "highest_plasma_frequency_eV": 5.37, "resistivity_times_mean_free_path_along_best_axis_1e-16_ohm_m2": 10.3, "resistivity_times_mean_free_path_along_worst_axis_1e-16_ohm_m2": 18.8}, "ground_state": {"method": "r²SCAN", "program": "dft", "energy_above_hull_meV_per_atom": 91, "magnetic_order": "none"}, "notes_on_the_results": {"notes": ["The plasma frequency is 3.70 eV in the ab plane and 5.37 along c, with a root mean square of 4.33. On their own k-mesh, these sums have 0.41 states per eV and atom at the Fermi level.", "The resistivity times λ is 18.8 × 10⁻¹⁶ Ω m² in the ab plane and 10.3 along c, with a harmonic mean of 14.7."]}, "run_times": {"this_property": ["r²SCAN single point with band energies, 7 runs (6 atoms, 490 k-points): from 7 s (bands at 90 k-points) to 26 s (bands at 320 k-points) on 4 vCPUs (Intel Xeon), summing to 1.9 min.", "r²SCAN single point with band energies, 8 runs (6 atoms, 490 k-points): from 8 s (bands at 510 k-points) to 26 s (bands at 2,346 k-points) on 16 vCPUs, summing to 2.3 min.", "BoltzTraP2, band interpolation and Boltzmann transport, 4 runs (6 atoms, 3 bands): from 6 s (90 irreducible k-points) to 14 s (1,296 irreducible k-points) on 4 vCPUs (AMD EPYC), summing to 33 s.", "BoltzTraP2, band interpolation and Boltzmann transport, 2 runs (6 atoms, 3 bands): 47 s (3,468 irreducible k-points) and 7.6 min (9,384 irreducible k-points) on 32 vCPUs.", "Together these used 5.3 vCPU-hours."]}}